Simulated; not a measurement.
{"property": "binding of a point defect to a dislocation", "host": "AlN", "host_structure": "wurtzite", "dislocation": "threading mixed (a+c) dislocation", "burgers_vector": "1/3⟨11-23⟩, 5.87 Å long", "line": "[0001]", "glide_plane": "{1-100}", "form": "a bonding that the learned potential proposed, split or spread over 8 Å", "defect": "Na in place of Al", "series": ["Substitutes for Al, and its vacancy, at the threading mixed (a+c) dislocation in AlN, by defect", "Na in place of Al at the dislocations of AlN, by dislocation"], "definition": "The defect's energy in the perfect crystal less that at its best place found at the core, each over the same cell without it, so that a positive value means attraction. The defect is defined by the atoms added and removed, and may take any shape. The main value has the Fermi level at the middle of each method's own gap, and on each side the charge that HSE06 makes stable there, among those found. The cores' own bands keep their filling.", "cell": "A periodic cell of 672 atoms, 10.0 Å long along the line, has two straight dislocations of opposite sign. Each lies 17 Å from the nearest other, and the cell was strained to cancel its mean stress, except along the line. One dislocation takes the defect.", "method": "Plane-wave PAW DFT in our DFT code, at 0 K, with no vibrations or spin–orbit coupling. Every run has a cutoff of 330 eV (the middle of its fade, and below the program's default for many elements) and Gaussian smearing of 0.01 eV. r²SCAN relaxed the structures, at its own lattice. The values in HSE06 and a dielectric-dependent r²SCAN hybrid (23.6% exact exchange, which is 1/ε∞ in r²SCAN) are single points on those. Each supercell's energy follows our DFT code's search for lower electronic states, magnetic ones included. The reference is a perfect supercell of 672 atoms with the same length along the line. Forces are under 0.02 eV/Å, at the k-point (¼, ¼, ¼). Charged cells have Kumagai and Oba's correction, with r²SCAN's static permittivity (a mean of 8.2), and the two cells are aligned by the potential at the atoms farthest from the cores. A charge counts only where our own test finds its carriers bound to the defect, and not spread through the cell or along a core. A carrier that only a hybrid's own relaxation would trap is missed.", "search": "At the core the learned potential PET-MAD made 65 relaxations, from unlike sites and from random leaps. At each charge of the main search another learned potential relaxed 45 starts. DFT relaxed 17 structures: the lowest of those and some sites picked for their strain or bonding, and at other charges its own lowest and some with a bond opened. The perfect crystal was searched likewise, with 7 in DFT.", "known_errors": "This kind of calculation missed its small check against measurements. In Si, r²SCAN binds neutral O 44% and neutral B 90% more strongly than measured, and neutral Au 53% more weakly, though measurements average over sites. A weaker check of sites, mostly against images of nitride alloys, passed with 9 of 10: in eight cases in GaN, AlN and diamond (four from one experiment) r²SCAN puts the solute on the observed side of the core, as its size alone would, and in GaN it picks the dislocation that gathers more Al, but not the one that gathers more Mg. Binding energies in other hosts, and the charge levels, are unchecked. In 15 repeats, a cell with 1.8 times the atoms changed r²SCAN's binding by 0.025 eV (3%) on average, and by up to 0.08 eV (20%) for a charged dopant in GaAs. In 5, a longer line changed it by 0.016 eV (1%) on average. In 29 random cases, two searches from different seeds, one twice as wide and neither with exchanges of atoms, gave main values within 0.05 eV in 25. For a vacancy and an interstitial in SiC they differed by 0.6 and 0.7 eV (19 and 66%). In 6 cases the energy at some charge differed by over 0.1 eV, so the other charges and the levels are less sure. On 67 bindings in 14 semiconductors, r²SCAN in VASP differed by 0.024 eV (2%) on average, and at most by 0.18 eV (43%), for Cu in InP. That leaves out five in which VASP ended in another spin state, and those in which it gave no value. In 58 tests of r²SCAN, PBEsol and RPBE on small cells, these settings gave forces within 0.5% of those at 600 eV with the default cores.", "charge": {"at_the_core": -2, "in_the_perfect_crystal": -2}, "binding_energy_eV": {"r²SCAN": 2.85, "HSE06": 2.85, "dielectric-dependent r²SCAN hybrid": 3.0}, "agreement": "All find attraction. They span 0.15 eV, or 5% of their mean size.", "by_charge": {"+2": {"r²SCAN at the core": "changes the other dislocation's bonds, probably by passing carriers to it", "r²SCAN in the perfect crystal": "leaves holes in a band"}, "+1": {"r²SCAN at the core": "5 N + 2 Al at 2.16–2.57 Å, 1.0 μB, but not stable while the clean core is neutral, so the core itself may hold these carriers", "r²SCAN in the perfect crystal": "4 N at 2.19–2.23 Å, 3.0 μB"}, "0": {"r²SCAN at the core": "6 N + 2 Al at 2.18–2.69 Å, 0.0 μB", "r²SCAN in the perfect crystal": "4 N at 2.17–2.24 Å, 2.0 μB", "binding_eV": {"r²SCAN": 4.46, "HSE06": 4.99}}, "−1": {"r²SCAN at the core": "4 N + 1 Al at 2.28–2.78 Å, 1.0 μB", "r²SCAN in the perfect crystal": "4 N at 2.16–2.24 Å, 1.0 μB", "binding_eV": {"r²SCAN": 3.37, "HSE06": 3.45}}, "−2": {"r²SCAN at the core": "4 N + 2 Al at 2.29–2.75 Å, 0.0 μB", "r²SCAN in the perfect crystal": "4 N at 2.18–2.22 Å, 0.0 μB", "binding_eV": {"r²SCAN": 2.85, "HSE06": 2.85}}}, "charge_levels": {"about": "Transitions between the charges that count, in eV above the perfect crystal's valence edge, so with no shallow, hydrogen-like ones. HSE06 has only the charges that r²SCAN makes stable, or nearly so, in or near its gap, at the core or in the crystal. The core's are given only within the window in which the clean core stays neutral, as judged by the clean array's bands and by opening or forming a bond to trap two carriers, with like trials of one. Here it's narrowed by a deeper trap, which separate runs found by relaxing a guest's charged form without the guest.", "r²SCAN": {"crystal's_gap": 4.91, "in_the_perfect_crystal": {"+1/0": 0.54, "0/−1": 0.85, "−1/−2": 1.41}, "window": [0.9, 3.23], "at_the_core": {"0/−2": 1.94}, "binding_eV_with_the_Fermi_level_at_the_window's_ends": [4.42, 2.85]}, "HSE06": {"crystal's_gap": 5.59, "in_the_perfect_crystal": {"+1/−1": 1.16, "−1/−2": 1.83}, "window": [1.35, 3.78], "at_the_core": {"0/−2": 2.55}, "binding_eV_with_the_Fermi_level_at_the_window's_ends": [4.76, 2.85]}}, "by_place": {"about": "r²SCAN's binding at each unlike place that it relaxed, with the charge 0 there and in the perfect crystal.", "columns": ["x from the core's middle (Å)", "y", "the clean site's volume (% over the crystal's)", "nearest atoms", "binding (eV)"], "rows": [[0.2, 3.6, 6.3, "6 N + 2 Al at 2.18–2.69 Å, with 0 μB, for 2 in the crystal", 4.46], [-0.3, -3.7, 15.1, "5 N + 2 Al at 2.26–2.81 Å, with 0 μB, for 2 in the crystal", 3.48], [1.3, -3.1, 12.3, "5 N + 2 Al at 2.24–2.78 Å, with 0 μB, for 2 in the crystal", 3.16], [1.4, 5.1, -8.5, "4 N + 1 Al at 2.05–2.39 Å, with 0 μB, for 2 in the crystal", 2.05], [7.7, -8.6, -0.1, "4 N at 2.16–2.24 Å", 0.11, "between the dislocations"]]}, "structures_in_r²SCAN": {"about": "Of the main states. Atoms are given in Å from the guest, with z along the line, and at the core y normal to {1-100}. The crystal's nearest neighbours are 1.89 Å apart. A Löwdin charge depends on its basis, and suits only a comparison of the two places.", "clean_core": {"period_ang": 4.98, "in_4.98_ang_of_line": {"rings_of_3_4_5_or_7_atoms": {"4": 2}, "atoms_without_their_four_usual_neighbours": {"Al bonded to 3 N": 2, "N bonded to 3 Al": 2}}, "shortest_and_longest_bonds_ang": {"Al–N": [1.78, 2.21]}, "least_and_greatest_bond_angle_deg": [82, 145]}, "at_the_core": {"ang_from_the_core's_middle": 3.3, "side": "away from the extra half-plane (stretched)", "clean_site's_Voronoi_volume_percent_over_the_crystal's": 12.3, "clean_site's_neighbours": {"N": 3}, "electron's_potential_energy_at_the_clean_site_over_the_far_atoms'_eV": -0.87, "nearest_atoms": "4 N + 2 Al at 2.29–2.75 Å", "ang_off_its_site": 0.43, "host_atoms_that_moved_over_0.3_bonds": 0, "Lowdin_charge_e": 0.82, "moment_added_to_the_cell_muB": 0.0, "charge_correction_eV": 0.19, "atoms": ["Na 0.00 0.00 0.00", "N 2.04 -0.94 -0.45", "N 0.83 2.17 0.05", "N -1.84 -0.96 -1.15", "N 0.35 0.17 2.40", "Al 0.80 1.92 -1.78", "Al -1.23 -0.81 2.32", "N 0.28 0.04 -2.89", "Al 1.83 -0.91 -2.29", "Al -1.57 -2.62 -0.40", "Al -0.54 2.96 0.90", "Al 1.73 -2.67 0.02", "N -1.43 -2.59 1.56", "Al 1.85 -0.86 2.68", "Al -1.52 -0.84 -2.92"]}, "in_the_perfect_crystal": {"nearest_atoms": "4 N at 2.18–2.22 Å", "ang_off_its_site": 0.05, "host_atoms_that_moved_over_0.3_bonds": 0, "Lowdin_charge_e": 0.81, "moment_added_to_the_cell_muB": 0.0, "charge_correction_eV": 0.25, "atoms": ["Na 0.00 0.00 0.00", "N 1.80 -1.04 -0.66", "N 0.00 2.08 -0.66", "N -1.80 -1.04 -0.66", "N 0.00 0.00 2.22", "Al -1.57 -0.91 -2.46", "Al 0.00 1.81 -2.46", "Al 1.57 -0.91 -2.46", "N 0.00 0.00 -3.06", "Al -1.55 -0.89 2.54", "Al 1.55 -0.89 2.54", "Al 0.00 1.78 2.54", "Al -3.12 -0.02 0.02", "Al 3.12 -0.02 0.02", "Al 1.58 -2.69 0.02", "Al -1.54 2.72 0.02", "Al -1.58 -2.69 0.02", "Al 1.54 2.72 0.02"]}}, "run_times": ["r²SCAN relaxation of the host alone in the dipole's cell, with a search for lower electronic states, in our DFT code (672 atoms): 486 s on 16 vCPUs (AMD EPYC).", "a search of a defect's sites and shapes, with the learned potential PET-MAD, 2 runs (672 atoms): 261 to 268 s each on 16 vCPUs (AMD EPYC, Intel Xeon).", "r²SCAN relaxation of the defect in the dipole's cell, with a search for lower electronic states, in our DFT code, 17 runs (672 atoms): 23 to 198 s each on one H100.", "relaxations with a learned potential, and not DFT, 10 runs (672 atoms): 4 to 27 s each on one shared H100.", "r²SCAN relaxation of the host after the guest has left, in the dipole's cell, with a search for lower electronic states, in our DFT code, 7 runs (672 atoms): 23 to 36 s each on one H100.", "HSE06 single point of the defect in the dipole's cell, with a search for lower electronic states, in our DFT code, 4 runs (672 atoms): 40 to 61 s each on one H100.", "HSE06 single point of the host alone in the dipole's cell, with a search for lower electronic states, in our DFT code (672 atoms): 36 s on one H200.", "r²SCAN relaxation of carriers that the clean core traps, in the dipole's cell, with a search for lower electronic states, in our DFT code, 10 runs (672 atoms): 602 to 3,922 s each on 16 vCPUs (AMD EPYC, Intel Xeon).", "HSE06 single point of carriers that the clean core traps, in the dipole's cell, with a search for lower electronic states, in our DFT code, 2 runs (672 atoms): 37 to 50 s each on one H200.", "r²SCAN relaxation of the host after the guest has left, in the dipole's cell, with a search for lower electronic states, in our DFT code (672 atoms): 1,086 s on 16 vCPUs (Intel Xeon).", "HSE06 single point of carriers that the clean core traps, in the dipole's cell, with a search for lower electronic states, in our DFT code, 4 runs (672 atoms): 1,436 to 2,015 s each on 32 vCPUs (Intel Xeon).", "dielectric-dependent r²SCAN hybrid single point of the defect in the dipole's cell, with a search for lower electronic states, in our DFT code (672 atoms): 54 s on one H100.", "dielectric-dependent r²SCAN hybrid single point of the host alone in the dipole's cell, with a search for lower electronic states, in our DFT code (672 atoms): 53 s on one H200.", "r²SCAN relaxation of the host alone in the perfect supercell, with a search for lower electronic states, in our DFT code (672 atoms): 371 s on 16 vCPUs (AMD EPYC).", "r²SCAN relaxation of the defect in the perfect supercell, with a search for lower electronic states, in our DFT code, 7 runs (672 atoms): 24 to 238 s each on one H100.", "HSE06 single point of the defect in the perfect supercell, with a search for lower electronic states, in our DFT code, 4 runs (672 atoms): 40 to 321 s each on one H100.", "HSE06 single point of the host alone in the perfect supercell, with a search for lower electronic states, in our DFT code (672 atoms): 45 s on one H200.", "dielectric-dependent r²SCAN hybrid single point of the defect in the perfect supercell, with a search for lower electronic states, in our DFT code (672 atoms): 54 s on one H100.", "dielectric-dependent r²SCAN hybrid single point of the host alone in the perfect supercell, with a search for lower electronic states, in our DFT code (672 atoms): 54 s on one H200."]}